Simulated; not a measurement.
{"step": "Al(N(CH3)2)(EtCp)* → Al(N(CH3)2)* + (EtCp)*", "abbreviations": {"EtCp": "ethylcyclopentadienyl, C7H9"}, "face": "NiAl(110)", "about": "Part of a network of reactions for the thermal atomic layer deposition of NiAl on itself. The slab was cut from the crystal at rev-vdW-DF2's lattice (a = 2.881 Å), and is 6.2 Å thick, with its lowest 50% of atoms held and Al and Ni outermost. In rev-vdW-DF2 it had the lowest surface energy of 8 endings of 5 low-index faces that aren't polar, each in its smallest cell, at chemical potentials midway between those of the film's equilibria with its two neighbouring solids. In rev-vdW-DF2's tests of this slab with Cl, CO and an adatom, a finer k-mesh than the energies' moved an energy of adsorption by up to 0.02 eV (1.2%), a wider cell (where the site was the same) by 0.01 eV (1.1%), and more held layers by 0.04 eV (2.9%), where the percentages are of those energies' mean size.", "method": "Plane-wave PAW DFT in our DFT code. rev-vdW-DF2 made the structures and vibrations, from starts that learned potentials proposed, and r²SCAN+rVV10, optB88-vdW and RPBE are single points on those structures. optB88-vdW is close kin to rev-vdW-DF2, so their agreement shows little, and RPBE has no dispersion, so it binds large fragments too weakly. A star marks what is adsorbed. Each fragment is alone in its cell on a clean face, where a film that grows is crowded and rough. Energies are electronic, with no zero-point energy unless they say so. The slab is Al56Ni56, with its lowest 56 atoms held, in a cell of 1.64 nm² by 25 Å, with a dipole correction. Its k-mesh is 2×2 shifted for structures and 3×3 for energies, which are extrapolated from a Gaussian smearing of 0.2 eV. Each energy had a search for lower electronic states. rev-vdW-DF2's also tested for a magnet, and the other methods have spin only where it found one. Wavenumbers are with the slab held still, so by the reduced mass the stretch of a bond to one of its atoms is too low, by up to about half where that atom is much the lighter. Reactants and products are each at their lowest found, and apart, from runs that aren't among those timed here. Atoms count as bonded within 1.22 times the sum of their covalent radii plus 0.1 Å, and hollows of different stacking aren't told apart.", "search": "The learned potential PET-MAD began 32 scans, and refined the lowest, which it also tried at 24 other places. Another learned potential climbed from 32 copies of the lowest tops. A second search began from a low pose of Al(N(CH3)2)(EtCp)* that DFT had relaxed. DFT tried 5 of the lowest paths, and a lower one may exist. Moves between sites and conformers are taken to be faster than the step. One calculator jumped between all these structures, which is the likely cause of any warning on its trajectory's energy.", "known_errors": ["Against 15 barriers of small molecules on Ru, Rh, Ir and NiAl, derived from measurements (three are those of functionals that match molecular beams, one of them RPBE), the mean absolute error was 0.41 eV (46% of the mean size) in rev-vdW-DF2, 0.50 (55%) in r²SCAN+rVV10, 0.35 (39%) in optB88-vdW and 0.16 (18%) in RPBE. On average rev-vdW-DF2 put the 7 from the gas 0.56 eV (77%) too low, the 5 splittings on the surface 0.29 eV (31%) too low and the 3 recombinations 0.28 eV (22%) too high. In rev-vdW-DF2, 29 differences between them of over 0.2 eV (0.87 on average) were 58% off, and 86% had the right sign. So rev-vdW-DF2 missed our pass mark (0.2 eV and 25%, with differences under 50% off and 85% right in sign). RPBE met it. Trends between faces are barely tested. No measured case had a halogen, a precursor or a large ligand, or was on Mo or a silicide.", "In all 26 whole reactions that were checked against tabulated enthalpies (of metal halides, carbonyls and RuO₄), all four methods put the way from the gaseous precursor to the film too far uphill, by a mean 1.6 to 1.9 eV a molecule (47% to 57% of the mean size). Their spread doesn't show this error, and how it's shared among the steps is unknown.", "A random 162 steps were searched again on PET-MAD alone, about three times as hard and from another seed. In rev-vdW-DF2 its top was over 0.1 eV lower (about 14% of a typical barrier) in 24, and that much higher in 11. Only 10 of the lower ones were converged saddles that lead to the products, and those were at most 0.5 eV lower.", "As a test of the program alone, VASP made r²SCAN+rVV10 single points on the same structures for 1099 steps of smaller fragments without spin. Its barriers differed from our DFT code's by a mean 0.004 eV (0.6% of their mean size), and by at most 0.03."], "outcome": "In DFT a rough band between a minimum of the reactants and one of the products showed no saddle above both, so the top is the highest minimum on it.", "top_above_the_reactants_eV": {"rev-vdW-DF2": 0.96, "r²SCAN+rVV10": 0.92, "optB88-vdW": 1.06, "RPBE": 0.97, "range": "0.14 eV, 14% of their mean size (0.14 eV without RPBE)"}, "reaction_energy_eV": {"rev-vdW-DF2": 0.69, "r²SCAN+rVV10": 0.54, "optB88-vdW": 0.9, "RPBE": 0.64, "range": "0.36 eV, 52% of their mean size (0.36 eV without RPBE)", "signs": "agree"}, "rates": {"about": "By transition-state theory, at kT/h over the highest in free energy of the top and the two sides, with no tunnelling, diffusion or count of equivalent paths. Where two fragments meet, a constant is per site, and is to be multiplied by both coverages. The adsorbate's atoms vibrate harmonically on a rigid slab, with imaginary modes and those under 50 cm⁻¹ raised to that, which understates the entropy of what is loosely bound.", "°C": [200, 300, 400], "forward": {"rev-vdW-DF2_zero_point_change_to_the_top_eV": -0.07, "rev-vdW-DF2_prefactor_over_the_top_at_300_°C_per_s": "1.2e+14", "log10_rate_constant_per_s": {"rev-vdW-DF2": [4.4, 6.2, 7.5], "r²SCAN+rVV10": [4.9, 6.6, 7.9], "optB88-vdW": [3.4, 5.4, 6.8], "RPBE": [4.4, 6.2, 7.5], "range": [1.5, 1.2, 1.1], "range_without_RPBE": [1.5, 1.2, 1.1]}}, "backward": {"rev-vdW-DF2_zero_point_change_to_the_top_eV": -0.01, "rev-vdW-DF2_prefactor_over_the_top_at_300_°C_per_s": "2.0e+13", "log10_rate_constant_per_s": {"rev-vdW-DF2": [10.4, 11.0, 11.4], "r²SCAN+rVV10": [9.3, 10.1, 10.6], "optB88-vdW": [11.6, 12.0, 12.3], "RPBE": [9.8, 10.5, 11.0], "range": [2.3, 1.9, 1.7], "range_without_RPBE": [2.3, 1.9, 1.7]}}}, "in_rev-vdW-DF2": {"apart": {"Al(N(CH3)2)(EtCp)*": "Al to 2 Al and 2 Ni; N to 1 Al", "Al(N(CH3)2)*": "Al to 2 Al and 2 Ni", "(EtCp)*": "C to 1 Al; C to 1 Ni (×2); C to 1 Al and 1 Ni (×2)"}, "along_the_path": {"before": {"eV_against_the_top_on_the_structures_mesh": -0.9, "parting_Al1–C16_Å": 2.15, "bonded": "Al to 2 Al and 2 Ni; N to 1 Al"}, "top": {"eV_against_the_top_on_the_structures_mesh": 0.0, "parting_Al1–C16_Å": 3.21, "bonded": "Al to 2 Al and 2 Ni; C to 1 Ni; C to 1 Al (×2)"}, "after": {"eV_against_the_top_on_the_structures_mesh": 0.0, "parting_Al1–C16_Å": 3.21, "bonded": "Al to 2 Al and 2 Ni; C to 1 Ni; C to 1 Al (×2)"}}, "at_the_top": {"bonds_to_the_slab_Å": {"Al1–Ni(s)": [2.35, 2.36], "Al1–Al(s)": [2.73, 2.84], "C10–Ni(s)": [2.15], "C12–Al(s)": [2.43], "C14–Al(s)": [2.49]}, "own_bonds_Å": {"C2–C6": 1.52, "C6–C9": 1.5, "C9–C10": 1.44, "C10–C12": 1.47, "C12–C14": 1.43, "C9–C16": 1.4, "C14–C16": 1.42, "Al1–N22": 1.79, "C18–N22": 1.45, "N22–C23": 1.45}, "bader_charge_e": 0.28, "bader_charges_e": {"Al1": 1.58, "C2": 0.03, "C6": 0.04, "C9": -0.04, "C10": -0.16, "C12": -0.3, "C14": -0.19, "C16": -0.09, "C18": 0.35, "N22": -1.41, "C23": 0.35}, "work_function_eV": {"clean": 4.87, "with_it": 4.19}, "d_band_centre_of_the_bonded_atoms_when_clean_eV": -1.54, "largest_move_of_a_slab_atom_Å": 0.16, "wavenumbers_cm-1": "40 44 54 64 73 82 109 113 124 135 144 172 207 210 219 232 234 245 282 301 374 418 552 589 607 639 729 742 762 798 816 845 896 960 969 982 1016 1039 1051 1052 1057 1071 1117 1156 1160 1205 1244 1255 1286 1307 1332 1361 1382 1394 1402 1417 1419 1427 1439 1444 1446 1465 1472 2813 2820 2856 2865 2898 2907 2908 2932 2976 2982 2990 3012 3015 3111 3127", "structure_Å": "Al1 0.00 0.00 1.72; C2 -0.84 3.10 4.04; H3 -0.30 4.00 4.37; H4 -0.15 2.52 3.41; H5 -1.06 2.49 4.94; C6 -2.10 3.47 3.27; H7 -2.74 4.13 3.89; H8 -1.82 4.08 2.39; C9 -2.93 2.31 2.81; C10 -4.14 2.45 2.03; H11 -4.79 3.31 2.21; C12 -4.71 1.11 1.90; H13 -5.81 0.93 1.84; C14 -3.82 0.20 2.55; H15 -4.00 -0.87 2.69; C16 -2.75 0.95 3.09; H17 -1.93 0.54 3.68; C18 -0.26 -1.49 4.15; H19 -1.06 -1.95 3.55; H20 -0.72 -1.08 5.07; H21 0.43 -2.30 4.46; N22 0.45 -0.48 3.39; C23 1.55 0.12 4.12; H24 1.21 0.63 5.04; H25 2.08 0.86 3.49; H26 2.29 -0.65 4.42; Al(s) -1.29 1.81 -0.05; Al(s) 1.14 -1.68 -0.10; Ni(s) 1.08 0.91 -0.15; Ni(s) -1.23 -0.75 -0.15; Ni(s) -3.69 2.60 -0.07; Al(s) -3.58 -0.01 0.07"}}, "notes": ["Whatever has over nine atoms other than H is in a wider cell than the rest. Each energy is taken against its own cell's clean slab.", "Another path has a saddle in rev-vdW-DF2, at +0.33 eV from this top."], "run_times": ["a search for a fragment's poses with the learned potential PET-MAD (138 atoms): 1,587 s on 16 vCPUs (AMD EPYC).", "a search for a step's saddles with the learned potential PET-MAD, 2 runs (138 atoms): 1,971 to 2,005 s each on 16 vCPUs (AMD EPYC, Intel Xeon).", "rev-vdW-DF2 search for a saddle and its ends in our DFT code, with the learned potential PET-MAD choosing the steps, 3 runs (138 atoms): 1,258 to 4,633 s each on 16 vCPUs (AMD EPYC, Intel Xeon).", "rev-vdW-DF2 relaxation of a slab in our DFT code (112 atoms): 39 s on 16 vCPUs (AMD EPYC).", "rev-vdW-DF2 single point on a slab in our DFT code, with a search for lower electronic states, 3 runs (112 to 138 atoms): 30 to 570 s each on 16 vCPUs (AMD EPYC, Intel Xeon).", "r²SCAN+rVV10 single point on a slab in our DFT code, with a search for lower electronic states, 2 runs (112 to 138 atoms): 181 to 485 s each on 16 vCPUs (AMD EPYC, Intel Xeon).", "optB88-vdW single point on a slab in our DFT code, with a search for lower electronic states, 2 runs (112 to 138 atoms): 49 to 177 s each on 16 vCPUs (AMD EPYC, Intel Xeon).", "RPBE single point on a slab in our DFT code, with a search for lower electronic states, 2 runs (112 to 138 atoms): 39 to 160 s each on 16 vCPUs (AMD EPYC, Intel Xeon).", "searches for saddles and their ends with a learned potential, and not DFT (138 atoms): 34 s on one shared H100.", "rev-vdW-DF2 force constants of an adsorbate by finite differences in our DFT code, 5 runs (138 atoms): 1,171 to 3,413 s each on 16 vCPUs (Intel Xeon)."]}